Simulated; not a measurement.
{"formula": "V2Fe3Pt4", "space_group": "C2/m", "property": "magnetocrystalline anisotropy and orbital moments", "method": {"name": "r²SCAN with spin–orbit coupling, in the projected form, by second variation, summed by tetrahedra, without the spins' canting", "program": "dft", "known_error": "On 20 ferromagnetic metals in our tests, given their measured structures and orders, it had the measured easy direction for 16 and the anisotropy constant within a factor of two for 10, but another order can reverse its sign. r²SCAN has no unique form for spins that can tilt. On 60 random magnets with small cells, in the DFT code but with smearing, older PAW data and coarser k-meshes, the spin–orbit part in its multicollinear form, which we trust less, differed from the projected form's by a median of 21%, and had the other sign for 6."}, "notes": ["The anisotropy field is 2K/M, the magnetic hardness is √(K/μ₀M²), and the bound on the energy product is for a coercivity as large as that field.", "With so heavy an element, second variation can be a third off a self-consistent result.", "The anisotropy is for 0 K, and includes the dipolar energy. We haven't tested the orbital moments against measurements.", "The remaining notes are on the crystal's structure and ground state.", "r²SCAN puts the magnetic metals Cr, Fe and Co too low in energy beside many of their compounds, so one that has been made can seem unstable, most of all where that element is among its competing phases.", "r²SCAN can give a metal moments that are too large, or that the real one lacks, and can choose the wrong order."], "values": {"anisotropy_constant_MJ_per_m3": 0.93, "anisotropy_energy_meV_per_magnetic_atom": 0.15, "easy_axis": "[1 0 0.93]", "hard_axis": "[−0.71 0 1]", "direction_is_clear_of_the_k_point_error": true, "anisotropy_field_T": 4.2, "magnetic_hardness_parameter": 1.93, "bound_on_the_energy_product_kJ_per_m3": 62, "spin_magnetisation_T": 0.56, "orbital_moments_μB": {"spins along [1 0 0.93]": {"V": 0.005, "Fe1": 0.07, "Fe2": 0.07, "Pt1": 0.041, "Pt2": 0.049}, "spins along b": {"V": -0.009, "Fe1": 0.074, "Fe2": 0.065, "Pt1": 0.041, "Pt2": 0.049}}}, "structure": {"cell": {"a": 8.556, "b": 3.871, "c": 8.013, "beta": 108.99}, "sites": [["V", "4i", 0.3229, 0, 0.7678], ["Fe", "2a", 0, 0, 0], ["Fe", "4i", 0.3392, 0, 0.4468], ["Pt", "4i", 0.0119, 0, 0.3335], ["Pt", "4i", 0.3357, 0, 0.1109]], "relaxed_in": "r²SCAN", "starting_structure": "a calculated one from the Alexandria database"}, "ground_state": {"method": "r²SCAN", "program": "dft", "energy_above_hull_meV_per_atom": 41, "magnetic_order": "ferrimagnetic"}, "notes_on_the_results": {"notes": ["In the calculated order, spins are parallel out to 2.60 Å, and opposed in all of the Fe2–V pairs at 2.62 Å and in all at 2.66 Å. An element's sites are numbered as they come in the structure. The real crystal's pattern can be another.", "Spin–orbit coupling is added to the collinear state by second variation. In r²SCAN the spin moments within atomic spheres are V −1.68, Fe1 3.22, Fe2 3.10, Pt1 0.18, Pt2 0.20 μB. The magnetic atoms are taken to be those of V, Fe1 and Fe2.", "The easiest direction is [1 0 0.93]. Spins along b cost 0.146 meV per magnetic atom more, and along [−0.71 0 1], the hardest, 1.106. The barrier between the first two is K = 0.93 MJ/m³, to within about 0.12 from the k-points and how they are summed.", "In meV per magnetic atom, the energy along b less that along [1 0 0.93] is made of +0.130 from spin–orbit coupling in second variation with smearing, +0.019 from removing the smearing and −0.003 from the dipolar fields between the atoms (without a sample's shape). Half the change in each element's spin–orbit energy is V +0.032, Fe −0.084, Pt +0.141. That splits what two elements cause together equally between them, and would add up to the first part if second order were exact.", "Orbital moments are means over a site's atoms, projected on orthogonalised (Löwdin) atomic orbitals, in second variation, and positive where parallel to the atom's spin.", "The dipolar part is summed over the spin density of the run without spin–orbit coupling. It leaves out each atom's field on itself, taking an atom to be all the points that lie nearest to it.", "In its projected form, r²SCAN sees the spin density only along the direction that is being tested, so a tilt of the spins away from that direction has no exchange field. Symmetry lets the spins cant when they lie along some of these directions. The projected form leaves out the energy of that canting, which can exceed the whole anisotropy, and reverse its sign.", "The finest k-mesh has 8,100 points. The directions' energies are summed on it by tetrahedra, which have no smearing but converge more slowly with the k-mesh. The density, the spin and orbital moments and the elements' shares have a Gaussian smearing of 0.1 eV. The PAW data and the cutoff, of 627 eV, are the defaults of the DFT code."]}, "run_times": {"this_property": ["r²SCAN single point (9 atoms, 300 k-points, spin-polarised): 47 s on 8 vCPUs (Intel Xeon).", "NumPy and SciPy, dipolar sum over the spin density: 7 s on 8 vCPUs (Intel Xeon).", "r²SCAN single point with force-theorem magnetic anisotropy, continued from the converged state, 2 runs (9 atoms, 300 k-points, spin-polarised): 9.4 min (2,400-point k-mesh for the non-self-consistent bands) and 24 min (8,100-point k-mesh for the non-self-consistent bands) on 8 vCPUs (Intel Xeon).", "Together these used 4.6 vCPU-hours."]}}